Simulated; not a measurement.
{"formula": "Rb2NiPt2Se4", "space_group": "Fmmm", "property": "orbital make-up of the electronic states", "method": {"name": "r²SCAN+rVV10, with Löwdin's projections of the states", "program": "our DFT code", "known_error": "In our tests on 61 crystals, our DFT code and VASP agreed within 0.05 eV on a centre and 1 point on a share nine times in ten, but another choice of orbitals often changes a share by 10 to 60% of itself, and typically moves a centre by 0.1 eV, or by 0.3 for an early metal's d and 0.7 for a metal's p."}, "notes": ["Our DFT code projects the states on free atoms' orbitals, made orthogonal by Löwdin's method, and our own script averages over energy, so counts and shares are approximate.", "A shell's centre is the mean energy of the middle 80% of its filled states, over all its element's atoms, and its marks are the means around their 10% and 90% points. Its count includes its share of the bonds, so a formally empty shell has one too.", "Energies are from the valence-band top, and states are counted down to −12 eV, or −17 for Rb 4p and Se 4p. A shell may have gaps between its marks, so its centre is a mean and needn't be a level. Weight in a distant band can pull a mark far out, and the centre too.", "The shares of the highest filled and the lowest empty state are means over any states that are degenerate with them. Those within 0.3 eV can differ, since a flatter band nearby can outweigh that state.", "The rest of the states lies in shells that aren't named, such as most elements' outer s, or in no orbital, as between the atoms. Most metals' empty p shells aren't projected on, so their neighbours' counts and shares take in part of that weight.", "These states are calculated without spin–orbit coupling, which would split Pt 5d, Rb 4p and Se 4p."], "caution": "The crystal's structure or ground state is in some doubt; see the notes after the results.", "values": {"filled_shells": {"Rb 4p": {"electrons_per_atom": 6.0, "centre_eV": -11.77, "lower_mark_eV": -11.9, "upper_mark_eV": -11.7}, "Ni 3d": {"electrons_per_atom": 8.8, "centre_eV": -1.44, "lower_mark_eV": -3.6, "upper_mark_eV": -0.4}, "Pt 5d": {"electrons_per_atom": 8.8, "centre_eV": -3.02, "lower_mark_eV": -5.5, "upper_mark_eV": -1.1}, "Se 4p": {"electrons_per_atom": 4.6, "centre_eV": -3.69, "lower_mark_eV": -5.9, "upper_mark_eV": -1.0}}, "shares_within_0.3_eV_of_the_valence_band_top_percent": {"Se 4p": 43, "Pt 5d": 35, "Ni 3d": 18, "the rest": 4}, "shares_within_0.3_eV_of_the_conduction_band_bottom_percent": {"Se 4p": 43, "Ni 3d": 34, "Pt 5d": 10, "the rest": 12}, "shares_of_the_highest_filled_state_percent": {"Se 4p": 57, "Pt 5d": 41, "the rest": 1}, "shares_of_the_lowest_empty_state_percent": {"Ni 3d": 51, "Se 4p": 42, "the rest": 6}}, "structure": {"cell": {"a": 6.64, "b": 10.534, "c": 13.415}, "sites": [["Rb", "8i", 0, 0, 0.3532], ["Ni", "4a", 0, 0, 0], ["Pt", "8e", 0.25, 0.25, 0], ["Se", "16m", 0, 0.1634, 0.1175]], "relaxed_in": "r²SCAN+rVV10", "starting_structure": "a calculated one from the Open Quantum Materials Database"}, "ground_state": {"method": "r²SCAN+rVV10", "program": "our DFT code", "energy_above_hull_meV_per_atom": 13, "magnetic_order": "none"}, "notes_on_the_results": {"notes": ["The highest energy at which Rb 4p holds most of the states is −11.55 eV, and the next band begins 4.85 eV above that.", "The remaining notes are on the crystal's structure and ground state.", "At its size, the gap in r²SCAN+rVV10 is typically 20 to 40% too narrow, by our tests, and can be under half the real one."]}, "run_times": {"this_property": ["Our DFT code, r²SCAN+rVV10 single point with density of states (9 atoms, 6×6×6 k-mesh, 11×11×11 k-mesh for the density of states): 31 s on 16 vCPUs (Intel Xeon)."]}}